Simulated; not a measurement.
{"formula": "Na2Cd(SO4)2·2H2O", "space_group": "P2_1/c", "property": "refractive index and optical absorption", "method": {"name": "r²SCAN by independent particles, moved to HSE06's gap, without excitons, local fields, phonons or spin–orbit coupling", "program": "dft", "known_error": "In our tests on 54 crystals with direct gaps over 1.2 eV, it missed the refractive index measured below the gap by 3% on average, while Abbe numbers were about a quarter too high, and absorption near the edge was often only half the measured."}, "notes": ["The onsets share the error of HSE06's gap. In our tests on 19 crystals other than halides to which it gave over 6 eV, HSE06 missed the measured gap, mostly an edge of absorption, by 0.65 eV on average, and was usually too narrow.", "The remaining notes are on the crystal's structure and ground state.", "The gap in r²SCAN is typically 20 to 30% too narrow, by our tests."], "structure": {"cell": {"a": 5.863, "b": 12.977, "c": 5.577, "beta": 106.54}, "sites": [["Na", "4e", 0.4155, 0.1163, 0.7312], ["Cd", "2a", 0, 0, 0], ["H", "4e", 0.0951, 0.2118, 0.9887], ["H", "4e", 0.3238, 0.163, 0.1727], ["S", "4e", 0.2392, 0.6178, 0.0826], ["O", "4e", 0.0036, 0.6659, 0.0244], ["O", "4e", 0.1973, 0.1502, 0.0159], ["O", "4e", 0.2477, 0.5408, 0.8855], ["O", "4e", 0.2922, 0.5615, 0.3265], ["O", "4e", 0.4296, 0.6942, 0.0948]], "relaxed_in": "r²SCAN", "starting_structure": "a measured one from the Crystallography Open Database"}, "values": {"refractive_index_at_long_wavelengths": 1.57, "electronic_permittivity": 2.48, "refractive_index_at_589_nm": 1.58, "refractive_index_at_589_nm_by_polarisation": {"at 21° from c": 1.57, "along b": 1.58, "at 38° from a": 1.6}, "birefringence_at_long_wavelengths": 0.03, "birefringence_at_589_nm": 0.03, "abbe_number": 77, "onset_of_direct_absorption_at_1_per_μm_eV": 6.95, "onset_above_band_gap_eV": 0.8, "onset_of_direct_absorption_at_10_per_μm_eV": 8.1, "direct_absorption_at_589_nm_per_μm": 0, "efficiency_of_an_ideal_solar_cell_0.5_μm_thick_by_direct_absorption_percent": 0.0}, "ground_state": {"method": "r²SCAN", "program": "dft", "energy_above_hull_meV_per_atom": 0, "magnetic_order": "none"}, "notes_on_the_results": {"notes": ["Every transition is moved up by 1.23 eV, which makes the least direct gap 6.30 eV, as in HSE06. The band gap in HSE06 is 6.15 eV, and without phonons nothing is absorbed between the two.", "The transition across r²SCAN's least direct gap, at Γ, is forbidden or nearly so: its Kane energy 2|p|²/m is under 0.01 eV. The first transition at that point whose mean Kane energy is 1 eV or more lies 1.72 eV higher.", "Direct absorption that is under 1 per μm, but can still matter in a thick piece, begins at the least direct gap of 6.30 eV.", "Some polarisation reaches 1 per μm at 6.87 eV, and at 7.04 eV all of them do, a spread of 0.16 eV. The first polarisation lies nearly perpendicular to the ab plane and the last along b, 90° apart.", "Up to 13 eV, the mean ε₂, smoothed, has peaks of 1.1 at 9.5 eV and 3.7 at 11.6 eV."]}, "run_times": {"this_property": ["HSE06 single point with band energies (38 atoms, 16 k-points, bands at 4 k-points): 37 s on 16 vCPUs (AMD EPYC).", "r²SCAN single point with independent-particle optics, 2 runs (38 atoms, 48 k-points): 16 s (1 k-point for the optics, 64 empty bands) and 6.2 min (96 empty bands) on 16 vCPUs (AMD EPYC).", "Together these used 1.9 vCPU-hours."]}}